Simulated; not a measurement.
{"formula": "CaCo5Zn7", "space_group": "Imm2", "property": "magnetic ground state among collinear orders", "method": {"name": "r²SCAN", "program": "dft", "known_error": "On metals of V to Ni other than oxides and halides in our tests, it told rightly whether a magnet has a net moment or is an antiferromagnet in 82 of 96, made strong magnets' net moments 14% too large on average, and gave moments to 13 of 22 that have no magnetic order. Its competing phases and elements may have used any of our builds. Put on one zero, their energies agreed within 0.13 meV per atom in nine of ten, but about one magnetic run in fifty ended in another state."}, "notes": ["The moments are spins alone, and a site's is that within a sphere whose radius is about 0.4 of its atom's shortest bond.", "A label such as Co1 counts that element's sites, in the structure's order.", "The polarisation is averaged over about 0.1 eV.", "Moments that are too large can reverse the polarisation's sign, as they do in iron.", "r²SCAN puts the magnetic metals Cr, Fe and Co too low in energy beside many of their compounds, so one that has been made can seem unstable, most of all where that element is among its competing phases.", "In our tests r²SCAN made most magnetic metals' net moments too large, a few by over half. A weak moment can be several times too large, and even a large one may not be real."], "caution": "Some of these results are doubtful; see the notes after them.", "structure": {"cell": {"a": 4.883, "b": 8.543, "c": 8.627}, "sites": [["Ca", "2a", 0, 0, 0], ["Co", "2b", 0, 0.5, 0.264], ["Co", "8e", 0.2478, 0.2455, 0.7599], ["Zn", "2a", 0, 0, 0.3376], ["Zn", "2a", 0, 0, 0.6677], ["Zn", "2b", 0, 0.5, 0.7363], ["Zn", "4d", 0, 0.282, 0.5067], ["Zn", "4d", 0, 0.3438, 0.0102]], "relaxed_in": "r²SCAN", "starting_structure": "a calculated one from the Alexandria database"}, "values": {"magnetic_order": "ferromagnetic", "kind_of_order_is_decided_in_this_method": true, "net_moment_μB_per_formula_unit": 6.99, "magnetisation_T": 0.45, "site_moments_μB": {"Ca": -0.06, "Co1": 1.8, "Co2": 1.56, "Zn1": -0.04, "Zn2": -0.04, "Zn3": -0.04, "Zn5": -0.04}, "spin_polarisation_at_fermi_level_percent": 38, "list_of_orders": [{"order": "parallel spins", "energy_meV_per_magnetic_atom": 0}, {"order": "spins opposed in none of the Co2–Co2 pairs at 2.42 Å, none of the Co1–Co2 pairs at 2.43 Å, half of the Co2–Co2 pairs at 4.31 Å and none at 4.35 Å", "energy_meV_per_magnetic_atom": 11.8}, {"order": "spins opposed in none of the Co2–Co2 pairs at 2.42 Å, none of the Co1–Co2 pairs at 2.43 Å, half of the Co2–Co2 pairs at 4.31 Å and all at 4.35 Å", "energy_meV_per_magnetic_atom": 21}, {"order": "spins opposed in all of the Co2–Co2 pairs at 2.42 Å, none of the Co1–Co2 pairs at 2.43 Å, half of the Co2–Co2 pairs at 4.31 Å and all at 4.35 Å", "energy_meV_per_magnetic_atom": 103}]}, "ground_state": {"method": "r²SCAN", "program": "dft", "energy_above_hull_meV_per_atom": 41}, "notes_on_the_results": {"notes": ["By their coarse meshes of k-points, the list's energies can be several meV off.", "This is the lowest state found from 13 collinear starts. The list's distances and energies, per Co, are from rougher runs with fewer k-points, on the structure relaxed from parallel spins. With the two compared states relaxed and with the full k-points, the best other state of short period (spins opposed in none of the Co2–Co2 pairs at 2.42 Å, none of Co1–Co2 at 2.43 Å, half of Co2–Co2 at 4.31 Å and all at 4.35 Å) lies 16.7 meV per Co higher. An order that turns over less often, as with two layers up and two down, or unevenly, as with one spin in four, lies closer to parallel spins, at +11.5 meV per Co with the full k-points, but isn't counted as the best other state. The list leaves out further states, from +22 up."]}}